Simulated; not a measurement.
{"material": "PtTeSe on InSe", "family": "stacked monolayers of unlike semiconductors", "design": {"first": "InSe", "second": "PtTeSe"}, "what": "The band offsets of one monolayer on another. The barrier for an electron is the second sheet's conduction edge less the first's, and for a hole the first's valence edge less the second's. Where a sheet's two faces are of different elements, the one named last faces the other sheet. A polar sheet's free structure may be given either way up. No sheet's stability was tested. Structures are Cartesian, in Å.", "method": "Each free sheet is relaxed in r²SCAN+rVV10 within its structure type, after a rough relaxation in PBEsol. Its band edges against the vacuum are HSE06's, with r²SCAN's shift by spin–orbit coupling. A slightly strained common cell, relaxed in r²SCAN+rVV10, adds the dipole that joining makes. It stands for a twisted or incommensurate stack, on which the spacing and binding depend. The sheets' mixing of states and screening of each other are left out, as are excitons, and an alloy is one ordered cell. All is in VASP, without spin polarisation.", "check_against_measurements": {"summary": "No barrier for electrons was scored against a measurement in this family. Five between dichalcogenides of Mo, W or Pt were missed by 0.07 eV on average (Baranowski 2017, Li 2021, Catanzaro 2023, Zhao 2024, Zhang 2025). The one that was found for another sheet, from MoS₂ into BN, is converted from two measurements for holes that disagree (Xing 2020, Huberich 2026), and the calculation is 1.3 eV under their mean. The barrier for holes failed its check, mostly through doubtful measurements that it missed by up to 2.8 eV, as from WSe₂ into SnS₂ (Zribi 2019). It was 0.4 to 0.5 eV too small into BN from three dichalcogenides (Ulstrup 2019, Sushko 2020, Magorrian 2022), and 0.4 too large from MoSe₂ into PbI₂ (Xiao 2020). From WS₂ into GaS it is 0.97 eV, against 0.58 for stoichiometric GaS and 0.92 for a sulphur-poor film (Lu 2021). The least change below is a guess from those misses. No binding energy was checked.", "properties": {"barrier for electrons": {"bar": "unchecked", "least_change_taken_as_resolved": "0.6 eV"}}, "failed": {"barrier for holes": "an error in a change of 1.12 eV, against a bar of 0.35 and 1.07 for predicting no change, mostly through three doubtful measurements among nine"}}, "caution": "Some of these results are doubtful; see the notes after them.", "first": {"name": "InSe", "formula": "InSe", "structure_type": "like GaSe, with pairs of bonded cations", "edges_against_the_facing_vacuum_eV": {"r2SCAN": {"valence": -6.247, "conduction": -4.191}, "HSE06": {"valence": -6.51, "conduction": -4.098}, "HSE06_with_spin_orbit_shift": {"valence": -6.481, "conduction": -4.092}}, "edges_in_this_cell's_zone": ["0.26 Å⁻¹ from Γ", "Γ"], "gap_eV": 2.388, "least_direct_gap_eV": 2.426, "vacuum_rise_from_far_to_facing_side_eV": 0.0, "before_relaxing": {"symbols": ["Se", "In", "In", "Se"], "cell": [[4.0348, 0.0, 0.0], [-2.0174, 3.494239, 0.0], [0.0, 0.0, 19.238218]], "positions": [[0.0, 2.329493, 7.0], [0.0, 0.0, 8.199109], [0.0, 0.0, 11.039109], [0.0, 2.329493, 12.238218]]}, "relaxed": {"symbols": ["Se", "In", "In", "Se"], "cell": [[4.011502, 0.0, 0.0], [-2.005751, 3.474063, 0.0], [0.0, 0.0, 19.338105]], "positions": [[-0.0, 2.316042, 7.0], [-0.0, 0.0, 8.276036], [-0.0, 0.0, 11.062069], [-0.0, 2.316042, 12.338105]]}}, "second": {"name": "PtTeSe", "formula": "PtTeSe", "structure_type": "octahedra, like CdI₂", "edges_against_the_facing_vacuum_eV": {"r2SCAN": {"valence": -5.848, "conduction": -4.722}, "HSE06": {"valence": -5.997, "conduction": -4.565}, "HSE06_with_spin_orbit_shift": {"valence": -5.727, "conduction": -4.596}}, "edges_in_this_cell's_zone": ["Γ", "0.82 Å⁻¹ from Γ"], "gap_eV": 1.131, "least_direct_gap_eV": 1.656, "vacuum_rise_from_far_to_facing_side_eV": 0.883, "before_relaxing": {"symbols": ["Se", "Pt", "Te"], "cell": [[3.6608, 0.0, 0.0], [-1.8304, 3.170346, 0.0], [0.0, 0.0, 17.188142]], "positions": [[-0.0, 2.113564, 7.0], [0.0, 0.0, 8.444454], [1.8304, 1.056782, 10.188142]]}, "relaxed": {"symbols": ["Se", "Pt", "Te"], "cell": [[3.832608, 0.0, 0.0], [-1.916304, 3.319136, 0.0], [0.0, 0.0, 16.727501]], "positions": [[-0.0, 2.212757, 7.0], [-0.0, 0.0, 8.309944], [1.916304, 1.106379, 9.727501]]}}, "alignment": "type I, with both carriers lowest in PtTeSe", "barriers_from_first_into_second_eV": {"electron": -0.399, "hole": -0.858}, "stack": {"principal_strains": [[-0.0028, -0.0028], [0.0028, 0.0028]], "spacing_A": 3.338, "rigid_binding_meV_per_A2": 13.46, "rise_of_second_sheet_by_the_dipole_eV": 0.104, "before_relaxing": {"symbols": ["Se", "In", "In", "Se", "Se", "In", "In", "Se", "Se", "In", "In", "Se", "Se", "In", "In", "Se", "Se", "In", "In", "Se", "Se", "In", "In", "Se", "Se", "In", "In", "Se", "Se", "In", "In", "Se", "Se", "In", "In", "Se", "Se", "In", "In", "Se", "Se", "In", "In", "Se", "Se", "In", "In", "Se", "Se", "Pt", "Te", "Se", "Pt", "Te", "Se", "Pt", "Te", "Se", "Pt", "Te", "Se", "Pt", "Te", "Se", "Pt", "Te", "Se", "Pt", "Te", "Se", "Pt", "Te", "Se", "Pt", "Te", "Se", "Pt", "Te", "Se", "Pt", "Te", "Se", "Pt", "Te", "Se", "Pt", "Te"], "cell": [[13.857512, 0.0, 0.0], [6.928757, 12.000958, 0.0], [0.0, 0.0, 25.341606]], "positions": [[16.167098, 8.000639, 7.0], [17.321891, 10.000798, 8.276036], [17.321891, 10.000798, 11.062069], [16.167098, 8.000639, 12.338105], [12.70272, 6.000479, 7.0], [13.857513, 8.000639, 8.276036], [13.857513, 8.000639, 11.062069], [12.70272, 6.000479, 12.338105], [12.70272, 2.00016, 7.0], [13.857512, 4.000319, 8.276036], [13.857512, 4.000319, 11.062069], [12.70272, 2.00016, 12.338105], [9.238342, 8.000639, 7.0], [10.393135, 10.000798, 8.276036], [10.393135, 10.000798, 11.062069], [9.238342, 8.000639, 12.338105], [9.238342, 4.000319, 7.0], [10.393134, 6.000479, 8.276036], [10.393134, 6.000479, 11.062069], [9.238342, 4.000319, 12.338105], [9.238341, -0.0, 7.0], [10.393134, 2.00016, 8.276036], [10.393134, 2.00016, 11.062069], [9.238341, -0.0, 12.338105], [5.773964, 6.000479, 7.0], [6.928756, 8.000639, 8.276036], [6.928756, 8.000639, 11.062069], [5.773964, 6.000479, 12.338105], [5.773963, 2.00016, 7.0], [6.928756, 4.000319, 8.276036], [6.928756, 4.000319, 11.062069], [5.773963, 2.00016, 12.338105], [12.70272, 10.000798, 7.0], [6.928756, 0.0, 8.276036], [6.928756, 0.0, 11.062069], [12.70272, 10.000798, 12.338105], [2.309586, 4.000319, 7.0], [3.464378, 6.000479, 8.276036], [3.464378, 6.000479, 11.062069], [2.309586, 4.000319, 12.338105], [2.309585, 0.0, 7.0], [3.464378, 2.00016, 8.276036], [3.464378, 2.00016, 11.062069], [2.309585, 0.0, 12.338105], [5.773964, 10.000798, 7.0], [0.0, 0.0, 8.276036], [0.0, 0.0, 11.062069], [5.773964, 10.000798, 12.338105], [17.898381, 7.247488, 15.614105], [18.431362, 9.401506, 16.924049], [16.299437, 8.786072, 18.341606], [14.167513, 8.170639, 15.614105], [14.700494, 10.324657, 16.924049], [12.568569, 9.709223, 18.341606], [15.233475, 4.478037, 15.614105], [15.766456, 6.632054, 16.924049], [13.634531, 6.01662, 18.341606], [10.436644, 9.09379, 15.614105], [10.969625, 11.247807, 16.924049], [8.8377, 10.632373, 18.341606], [11.502606, 5.401187, 15.614105], [12.035588, 7.555205, 16.924049], [9.903663, 6.939771, 18.341606], [12.568569, 1.708585, 15.614105], [13.10155, 3.862602, 16.924049], [10.969625, 3.247168, 18.341606], [7.771738, 6.324338, 15.614105], [8.304719, 8.478356, 16.924049], [6.172794, 7.862921, 18.341606], [8.8377, 2.631735, 15.614105], [9.370681, 4.785753, 16.924049], [7.238756, 4.170319, 18.341606], [16.832419, 10.940091, 15.614105], [10.436644, 1.093151, 16.924049], [8.304718, 0.477717, 18.341606], [5.106831, 3.554886, 15.614105], [5.639813, 5.708904, 16.924049], [3.507888, 5.09347, 18.341606], [13.10155, 11.863241, 15.614105], [6.705775, 2.016301, 16.924049], [4.57385, 1.400867, 18.341606], [2.441925, 0.785434, 15.614105], [2.974906, 2.939452, 16.924049], [14.700493, 2.324018, 18.341606], [6.705775, 10.01694, 15.614105], [0.31, 0.17, 16.924049], [18.964344, 11.555524, 18.341606]]}, "relaxed": {"symbols": ["Se", "In", "In", "Se", "Se", "In", "In", "Se", "Se", "In", "In", "Se", "Se", "In", "In", "Se", "Se", "In", "In", "Se", "Se", "In", "In", "Se", "Se", "In", "In", "Se", "Se", "In", "In", "Se", "Se", "In", "In", "Se", "Se", "In", "In", "Se", "Se", "In", "In", "Se", "Se", "In", "In", "Se", "Se", "Pt", "Te", "Se", "Pt", "Te", "Se", "Pt", "Te", "Se", "Pt", "Te", "Se", "Pt", "Te", "Se", "Pt", "Te", "Se", "Pt", "Te", "Se", "Pt", "Te", "Se", "Pt", "Te", "Se", "Pt", "Te", "Se", "Pt", "Te", "Se", "Pt", "Te", "Se", "Pt", "Te"], "cell": [[13.857512, 0.0, 0.0], [6.928757, 12.000958, 0.0], [0.0, 0.0, 25.411064]], "positions": [[16.167135, 7.998945, 7.001112], [17.319287, 10.000837, 8.284315], [17.312489, 10.000181, 11.06778], [16.165682, 8.002055, 12.36568], [12.70246, 6.001739, 7.000903], [13.857688, 8.00157, 8.285701], [13.859718, 8.004159, 11.072369], [12.713416, 6.004769, 12.355972], [12.702509, 2.001332, 7.002194], [13.858584, 4.002081, 8.28227], [13.863994, 4.010413, 11.061407], [12.706821, 2.006758, 12.319006], [9.236201, 7.999815, 7.002312], [10.3945, 9.999269, 8.284641], [10.397743, 9.990888, 11.068751], [9.232889, 7.99872, 12.362736], [9.237212, 4.003135, 7.003345], [10.394343, 6.001817, 8.285723], [10.3942, 6.003046, 11.072782], [9.243489, 4.010345, 12.359774], [9.237466, 0.001019, 7.001223], [10.392275, 2.000738, 8.283182], [10.38332, 2.005473, 11.064363], [9.233491, 0.010597, 12.352889], [5.773959, 5.99866, 7.003925], [6.928233, 8.000438, 8.285908], [6.927961, 7.994856, 11.073517], [5.771861, 5.99891, 12.36956], [5.776326, 2.000977, 7.002662], [6.92889, 3.999925, 8.287153], [6.92743, 4.001586, 11.07773], [5.776919, 1.994413, 12.363944], [12.703053, 10.000698, 7.0], [6.928302, -0.001362, 8.285792], [6.924365, -0.001443, 11.072593], [12.701653, 9.997723, 12.367394], [2.312425, 3.999428, 7.002469], [17.321371, 6.001021, 8.286126], [17.325619, 6.004495, 11.073991], [2.320831, 3.990878, 12.344965], [2.310685, -0.001799, 7.001831], [3.465521, 1.998552, 8.283816], [3.471738, 1.997872, 11.066477], [2.305938, -0.013825, 12.333633], [5.771579, 9.998495, 7.002549], [-0.000312, -0.000827, 8.281094], [-0.000963, -0.005403, 11.058016], [5.75826, 10.002914, 12.339962], [17.904374, 7.245763, 15.681992], [18.435747, 9.398241, 16.994597], [16.300993, 8.787302, 18.40055], [14.164226, 8.169195, 15.676363], [14.699584, 10.321932, 16.985514], [12.569647, 9.707383, 18.397238], [15.219987, 4.484431, 15.699769], [15.765943, 6.635988, 16.987542], [13.634816, 6.022944, 18.401657], [10.441271, 9.100908, 15.684152], [10.9733, 11.250767, 16.991266], [8.84542, 10.626746, 18.406497], [11.488936, 5.393515, 15.690704], [12.035129, 7.555187, 16.985217], [9.906631, 6.933471, 18.403923], [12.564008, 1.701133, 15.72036], [13.096888, 3.863924, 17.003018], [10.960361, 3.245425, 18.409062], [7.773126, 6.321848, 15.679896], [8.310694, 8.475157, 16.993415], [6.178817, 7.858993, 18.407384], [8.832902, 2.622382, 15.687672], [9.366761, 4.782912, 16.990766], [7.234522, 4.169516, 18.405377], [16.841818, 10.927028, 15.693638], [10.430994, 1.08824, 17.000955], [8.293726, 0.475274, 18.402663], [5.102917, 3.564417, 15.682564], [5.640904, 5.710617, 16.989335], [3.510534, 5.103994, 18.40721], [13.104892, 11.868081, 15.680244], [6.702545, 2.016707, 16.987018], [4.574239, 1.405398, 18.405323], [2.445632, 0.80381, 15.707464], [2.974733, 2.948087, 16.99996], [14.702459, 2.328448, 18.411064], [6.723574, 10.01428, 15.702864], [0.313818, 0.169711, 17.005875], [18.96408, 11.551326, 18.408623]]}}, "notes_on_the_results": {"warnings": ["One barrier is too near zero for this method to settle the type of alignment."]}, "run_times": ["r²SCAN+rVV10 relaxation of a free sheet in VASP, on 8×8 k-points, 2 runs (3 to 4 atoms): 278 to 367 s each on 16 vCPUs (AMD EPYC).", "r²SCAN and HSE06 bands of a free sheet in VASP, on 12×12 k-points, 2 runs (3 to 4 atoms): 87 to 353 s each on 16 vCPUs (AMD EPYC, Intel Xeon).", "r²SCAN bands of a free sheet with spin–orbit coupling in VASP, on 24×24 k-points, 2 runs (3 to 4 atoms): 518 to 667 s each on 16 vCPUs (AMD EPYC).", "r²SCAN+rVV10 search for the stack's spacing in VASP, on 2×2 k-points (87 atoms): 8,743 s on 60 vCPUs (AMD EPYC).", "r²SCAN+rVV10 relaxation of the stack in VASP, on 2×2 k-points (87 atoms): 2,295 s on 60 vCPUs (Intel Xeon).", "r²SCAN+rVV10 energy and dipole of the stack in VASP, on 2×2 k-points (87 atoms): 1,298 s on 60 vCPUs (AMD EPYC).", "r²SCAN+rVV10 energy and dipole of the stack's lower sheet in VASP, on 2×2 k-points (48 atoms): 1,040 s on 60 vCPUs (AMD EPYC).", "r²SCAN+rVV10 energy and dipole of the stack's upper sheet in VASP, on 2×2 k-points (39 atoms): 353 s on 60 vCPUs (Intel Xeon)."]}